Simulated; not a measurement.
{"formula": "Rb2MgSnSe4", "space_group": "I-42m", "property": "band gap", "method": {"name": "HSE06, without phonons or spin–orbit coupling, but for the values that name the coupling", "program": "dft", "known_error": "In our tests on 150 semiconductors to which it gave 1 to 4 eV, HSE06 missed the measured gap by 0.3 eV on average, and was up to about 1 eV too narrow in ionic ones."}, "notes": ["The change that spin–orbit coupling makes to the gap is from HSE06 made self-consistent with it.", "In our tests on 16 gaps under 4 eV, HSE06 with the coupling was 0.2 eV narrower than measured on average, and it can be 1 eV narrower in an ionic crystal."], "values": {"band_gap_eV": 2.95, "gap_type": "direct", "valence_top_at": "Γ", "conduction_bottom_at": "Γ", "least_direct_gap_eV": 2.95, "band_gap_with_spin_orbit_eV": 2.81, "least_direct_gap_with_spin_orbit_eV": 2.81}, "structure": {"cell": {"a": 8.284, "c": 6.87}, "sites": [["Rb", "4c", 0, 0.5, 0], ["Mg", "2a", 0, 0, 0], ["Sn", "2b", 0, 0, 0.5], ["Se", "8i", 0.1651, 0.1651, 0.2582]], "relaxed_in": "r²SCAN+rVV10", "starting_structure": "a calculated one, made by putting other elements into a structure from the Materials Project or the Crystallography Open Database and relaxing it with the learned potential PET-OMat"}, "ground_state": {"method": "r²SCAN+rVV10", "program": "dft", "energy_above_hull_meV_per_atom": 0, "band_gap_eV": 2.46, "band_gap_with_spin_orbit_eV": 2.33, "magnetic_order": "none"}, "run_times": {"this_property": ["HSE06 single point with band energies (8 atoms, 45 k-points, bands at 5 k-points): 14 s on 16 vCPUs (AMD EPYC).", "HSE06 single point (8 atoms, 3×3×3 k-mesh): 9 s on 16 vCPUs (Intel Xeon 6975P-C).", "HSE06+SOC single point (8 atoms, 3×3×3 k-mesh): 54 s on 16 vCPUs (Intel Xeon 6975P-C).", "Together these used 21 vCPU-minutes."]}}